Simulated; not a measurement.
{"material": "amorphous Si₈₇Ca₁₃ oxynitride with 62% N", "family": "silicate glasses and oxynitrides", "design": {"base": "Si", "second": "Ca", "second_percent": 13, "third": null, "third_percent": 0, "fourth": null, "fourth_percent": 0, "nitrogen": 62}, "nominal_atomic_percent": {"Ca": 5.36, "N": 36.46, "O": 22.35, "Si": 35.84}, "method": "One cell of this glass, which learned potentials quenched from the melt and DFT then relaxed. One cell's values scatter about the glass's. Springs kept the hot anions from pairing. So fast a quench leaves more disorder than a real glass has, and the composition may really crystallise or unmix. VASP then calculated the cells in r²SCAN+rVV10 at one k-point, without spin. A cell counts as relaxed if no force is over 0.15 eV/Å. A learned potential proposes how the ions follow a strain or a field, and directions in which it slides are pinned. That can leave one cell's modulus a fifth too high. The moduli are Voigt's averages, an upper bound. Neighbours are counted within 1.32 times the cation's usual distance to its three nearest anions, and their means are over the cations. The mean bond length averages each kind of bond's median. The formation energy is from the elements' crystals and molecules, whose runs had their own cutoff and k-meshes, with no correction. The electrons' responses are plain r²SCAN's. The spectrum is of independent electrons on a finer mesh, with the empty bands raised by HSE06's shift. Tauc's line is fitted where α is 30,000 to 200,000 per cm, and no gap is given where it ends well below the cells' lowest transitions. The index is at 633 nm, from ε∞ in a finite field, with that spectrum's dispersion.", "check_against_measurements": {"summary": "Against measurements on dense films and bulk glasses of oxides and oxynitrides, this method's mean error, and its root-mean-square error in a change, were: density 1% low and 5% (45 cases); Young's modulus 18% low and 21% (29 cases); index 1% high and 3% (34 cases); dielectric constant κ 3% low and 37% (76 cases); Tauc gap 13% low and 23% (31 cases, and 1 with no value). Over amorphous materials of all sorts, they were 1% high and 2% for 50 bond lengths, and 1% high and 13% for 53 coordination numbers. No formation energy or thermal conductivity was compared.", "properties": {"density": {"bar": "met", "least_change_taken_as_resolved": "12%"}, "Young's modulus": {"bar": "missed, with an error in a change of 21% (23% among films), against a bar of 11% and 64% for predicting no change", "least_change_taken_as_resolved": "26%"}, "refractive index": {"bar": "missed, with an error in a change of 4.1% among films, against a bar of 3.5% and 19% for predicting no change", "least_change_taken_as_resolved": "7%"}, "dielectric constant κ": {"bar": "missed, with an error in a change of 37% (45% among films), against a bar of 15% and 90% for predicting no change", "least_change_taken_as_resolved": "45%"}, "Tauc gap": {"bar": "missed, with an error in a change of 23%, against a bar of 9% and 39% for predicting no change", "least_change_taken_as_resolved": "26%"}, "mean bond length": {"bar": "missed, with an error in a change of 2.7% among films, against a bar of 2% and 22% for predicting no change", "least_change_taken_as_resolved": "4%"}, "mean coordination number": {"bar": "missed, with an error in a change of 13% (15% among films), against a bar of 10% and 69% for predicting no change", "least_change_taken_as_resolved": "17%"}}}, "atoms_in_the_cell": {"Ca": 5, "N": 36, "O": 21, "Si": 35}, "density_g_per_cm3": 2.976, "youngs_modulus_gpa": 187.382, "mean_coordination": 4.325, "mean_bond_length_angstrom": 1.864, "formation_energy_ev_per_atom": -1.789, "bulk_modulus_gpa": 131.955, "shear_modulus_gpa": 74.162, "failures": [], "structure_from_the_learned_potential": {"cubic_cell_side_angstrom": 10.422, "positions_angstrom": {"Ca": [[5.592, 9.853, 9.434], [9.343, 3.779, 5.433], [3.159, 1.168, 4.628], [9.575, 8.554, 1.483], [6.011, 4.184, 5.681]], "N": [[2.913, 0.178, 10.194], [4.763, 8.04, 0.559], [4.474, 1.009, 7.752], [8.021, 8.863, 4.551], [9.551, 3.119, 1.709], [9.237, 1.007, 3.798], [3.031, 6.299, 1.744], [1.72, 6.909, 3.907], [9.751, 6.409, 5.499], [9.958, 9.869, 6.116], [2.67, 4.081, 3.908], [6.606, 0.469, 3.364], [10.294, 5.597, 8.437], [0.315, 5.749, 0.843], [6.648, 2.176, 8.783], [3.477, 9.05, 7.873], [9.375, 1.735, 7.42], [1.888, 3.962, 1.36], [3.031, 1.555, 2.398], [1.242, 2.345, 5.677], [7.322, 0.821, 6.018], [2.114, 7.535, 10.15], [5.49, 8.209, 3.438], [1.529, 0.386, 7.625], [7.24, 8.845, 1.441], [5.18, 9.803, 5.571], [4.507, 3.972, 7.587], [2.36, 9.314, 5.291], [2.511, 9.145, 2.192], [5.143, 5.357, 10.061], [6.781, 3.468, 0.971], [1.61, 4.997, 6.534], [6.896, 6.328, 5.022], [2.42, 4.957, 9.336], [1.156, 7.858, 7.419], [6.526, 7.772, 8.936]], "O": [[9.174, 7.658, 9.85], [8.378, 5.311, 0.176], [8.128, 9.798, 8.309], [9.223, 6.942, 3.227], [4.399, 7.369, 5.844], [8.919, 3.058, 9.598], [4.541, 2.594, 9.971], [0.107, 4.749, 3.477], [4.468, 5.768, 4.017], [8.797, 7.528, 7.37], [0.249, 9.138, 3.624], [7.543, 3.082, 4.317], [8.534, 0.671, 1.282], [5.07, 2.106, 5.407], [6.247, 6.14, 1.863], [0.632, 0.65, 1.57], [4.5, 3.947, 2.004], [7.867, 3.945, 7.115], [6.051, 0.813, 0.735], [4.016, 6.706, 8.415], [1.067, 2.972, 8.364]], "Si": [[5.554, 0.874, 6.302], [8.078, 8.155, 8.649], [6.073, 2.275, 0.018], [5.409, 6.935, 4.601], [2.537, 7.716, 8.53], [10.23, 6.759, 7.135], [3.878, 8.85, 6.166], [1.132, 9.44, 6.643], [5.629, 4.779, 1.176], [4.952, 2.561, 8.346], [7.088, 0.047, 1.758], [3.096, 7.913, 1.071], [9.469, 9.85, 4.49], [8.299, 7.14, 4.715], [0.696, 1.854, 7.251], [8.169, 2.8, 8.179], [2.976, 5.759, 3.38], [1.258, 4.573, 8.147], [5.991, 7.787, 1.822], [4.02, 4.997, 8.8], [3.058, 3.209, 2.326], [2.036, 5.589, 0.493], [5.275, 7.005, 9.632], [1.954, 3.83, 5.432], [8.665, 0.255, 7.008], [2.988, 0.196, 8.541], [0.339, 4.312, 1.871], [7.601, 1.506, 4.354], [9.676, 6.067, 9.969], [1.842, 8.644, 3.727], [2.35, 0.401, 1.36], [8.399, 3.72, 0.548], [6.358, 9.448, 4.272], [0.128, 6.3, 4.006], [9.721, 1.429, 2.119]]}}, "structure_relaxed_by_dft": {"cubic_cell_side_angstrom": 10.413, "positions_angstrom": {"Ca": [[5.595, 9.84, 9.415], [9.338, 3.784, 5.44], [3.168, 1.171, 4.616], [9.592, 8.537, 1.477], [6.005, 4.187, 5.679]], "N": [[2.912, 0.162, 10.187], [4.77, 8.036, 0.548], [4.467, 1.004, 7.746], [8.008, 8.856, 4.541], [9.54, 3.119, 1.718], [9.236, 1.009, 3.805], [3.033, 6.303, 1.745], [1.727, 6.902, 3.905], [9.741, 6.419, 5.491], [9.945, 9.863, 6.112], [2.677, 4.064, 3.912], [6.602, 0.472, 3.351], [10.277, 5.591, 8.437], [0.3, 5.76, 0.85], [6.638, 2.185, 8.77], [3.48, 9.041, 7.866], [9.371, 1.74, 7.414], [1.885, 3.972, 1.379], [3.054, 1.551, 2.395], [1.255, 2.332, 5.672], [7.313, 0.811, 6.011], [2.109, 7.525, 10.148], [5.479, 8.201, 3.429], [1.523, 0.382, 7.626], [7.25, 8.829, 1.431], [5.161, 9.8, 5.56], [4.484, 3.966, 7.577], [2.35, 9.307, 5.289], [2.512, 9.142, 2.193], [5.15, 5.348, 10.042], [6.775, 3.453, 0.981], [1.559, 4.993, 6.521], [6.886, 6.325, 5.025], [2.411, 4.95, 9.334], [1.156, 7.853, 7.415], [6.509, 7.769, 8.89]], "O": [[9.151, 7.656, 9.838], [8.35, 5.302, 0.169], [8.118, 9.801, 8.312], [9.217, 6.933, 3.217], [4.386, 7.36, 5.834], [8.912, 3.045, 9.603], [4.536, 2.595, 9.965], [0.117, 4.738, 3.49], [4.473, 5.752, 4.015], [8.794, 7.526, 7.36], [0.246, 9.119, 3.624], [7.545, 3.089, 4.324], [8.544, 0.665, 1.285], [5.075, 2.113, 5.409], [6.247, 6.134, 1.852], [0.648, 0.663, 1.591], [4.495, 3.956, 1.996], [7.867, 3.951, 7.111], [6.058, 0.799, 0.72], [4.001, 6.699, 8.417], [1.075, 2.965, 8.354]], "Si": [[5.551, 0.869, 6.298], [8.067, 8.154, 8.632], [6.072, 2.268, 0.017], [5.401, 6.927, 4.595], [2.531, 7.716, 8.525], [10.228, 6.746, 7.129], [3.866, 8.84, 6.159], [1.125, 9.433, 6.638], [5.632, 4.77, 1.166], [4.938, 2.56, 8.335], [7.094, 0.04, 1.752], [3.1, 7.915, 1.07], [9.454, 9.838, 4.486], [8.286, 7.136, 4.706], [0.698, 1.846, 7.245], [8.164, 2.802, 8.178], [2.98, 5.745, 3.375], [1.25, 4.569, 8.146], [5.994, 7.781, 1.817], [4.009, 4.988, 8.796], [3.061, 3.206, 2.321], [2.028, 5.605, 0.496], [5.279, 6.997, 9.621], [1.954, 3.825, 5.43], [8.657, 0.262, 7.002], [2.987, 0.196, 8.53], [0.331, 4.316, 1.874], [7.589, 1.508, 4.349], [9.65, 6.062, 9.964], [1.842, 8.635, 3.724], [2.356, 0.402, 1.363], [8.391, 3.714, 0.558], [6.347, 9.443, 4.263], [0.133, 6.297, 4.004], [9.72, 1.433, 2.133]]}}, "run_times": ["melt and quench on the learned potential PET-MAD-S 1.6 (with VASP's single points, to correct its pressure), 6 runs (97 to 104 atoms): 5,863 to 7,981 s each on 4 vCPUs (AMD EPYC).", "r²SCAN+rVV10 relaxation in VASP, 6 runs (97 to 104 atoms): 185 to 629 s each on 16 vCPUs (AMD EPYC, Intel Xeon).", "r²SCAN response to a field in VASP, 4 runs (97 to 100 atoms): 699 to 878 s each on 16 vCPUs (AMD EPYC, Intel Xeon).", "r²SCAN+rVV10 force constants in VASP, 4 runs (97 to 100 atoms): 327 to 581 s each on 16 vCPUs (AMD EPYC, Intel Xeon).", "r²SCAN+rVV10 elastic constants in VASP, 6 runs (97 to 104 atoms): 559 to 800 s each on 16 vCPUs (AMD EPYC, Intel Xeon).", "HSE06 levels in VASP, 4 runs (97 to 100 atoms): 91 to 178 s each on 16 vCPUs (AMD EPYC, Intel Xeon).", "r²SCAN optical spectrum in VASP, 4 runs (97 to 100 atoms): 370 to 494 s each on 16 vCPUs (AMD EPYC, Intel Xeon)."]}